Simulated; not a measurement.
{"formula": "Sr2Au3Ga4Sn", "space_group": "P-4m2", "property": "Mössbauer parameters", "of": {"nucleus": "119Sn"}, "method": {"name": "r²SCAN", "program": "dft", "known_error": "In our tests its isomer shifts missed 27 measured ones by 0.12 mm/s on average, and its splittings were typically a quarter off, and too large for tin(II)."}, "notes": ["The parameters are for atoms at rest. Velocities are for the γ ray of 23.87 keV. The splitting has the sign of eQVzz, for the excited level's tabulated quadrupole moment Q of −132 mb (Stone, IAEA, INDC(NDS)-0833, 2021).", "The isomer shift is against CaSnO₃ or SnO₂, from the density at the nucleus by a straight line that is fitted to the measured shifts of 27 sites. How well it ranks similar crystals hasn't been tested.", "Spin–orbit coupling is left out, which can move the gradients at and beside Au and Sn. In our tests it moved some heavy elements' by next to nothing, and Bi's in Bi₂Se₃ by over half."], "structure": {"cell": {"a": 4.46, "c": 11.07}, "sites": [["Sr", "2g", 0, 0.5, 0.258], ["Au", "1a", 0, 0, 0], ["Au", "2g", 0, 0.5, 0.624], ["Ga", "1c", 0.5, 0.5, 0.5], ["Ga", "1d", 0, 0, 0.5], ["Ga", "2g", 0, 0.5, 0.8536], ["Sn", "1b", 0.5, 0.5, 0]], "relaxed_in": "r²SCAN", "starting_structure": "a calculated one from the Alexandria database"}, "values": {"sites": {"Sn": {"isomer_shift_mm_per_s": 2.1, "quadrupole_splitting_mm_per_s": 1.2, "Vzz_1e21_V_per_m2": -14.5, "asymmetry": 0, "Vzz_axis": "along c"}}}, "ground_state": {"method": "r²SCAN", "program": "dft", "energy_above_hull_meV_per_atom": 9, "magnetic_order": "none"}, "notes_on_the_results": {"notes": ["By Löwdin's projections, Sn's valence shell holds 1.26 s and 2.63 p electrons, of which the p orbital along the axis of Vzz holds 0.94 electrons, and the two across it 0.85 each on average. These counts move charge from anions to cations, so they compare only between sites with like neighbours, and to about 0.03 electron. In our tests an imbalance of under 0.2 electron followed the gradient poorly. In a few test crystals an s electron was worth about +3.6 mm/s of shift, and a p electron −0.4."]}, "run_times": {"this_property": ["r²SCAN single point with electric field gradients (10 atoms, 1,690 k-points): 43 s on 16 vCPUs (Intel Xeon).", "r²SCAN single point with electric field gradients (10 atoms, 784 k-points): 55 s on 4 vCPUs (AMD EPYC).", "r²SCAN single point (10 atoms, 384 k-points): 42 s on 4 vCPUs (AMD EPYC).", "Together these used 18 vCPU-minutes."]}}